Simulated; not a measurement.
{"formula": "Ba3Ga2Si3", "space_group": "Cmcm", "property": "relaxed structure and formation energy", "method": {"name": "r²SCAN", "program": "dft", "known_error": "On alloys and other crystals with few anions or none in our tests, it missed measured formation enthalpies by 0.05 eV per atom and volumes by 1.5% on average. Its competing phases and elements may have used any of our builds. Put on one zero, their energies agreed within 0.13 meV per atom in nine of ten, but about one magnetic run in fifty ended in another state."}, "notes": ["A learned potential took the relaxation's first steps, and DFT finished it. No distortion of lower symmetry was looked for, except any that an order of spins or orbitals brings, so the crystal may be unstable against one.", "The hull is built from a list of measured and predicted phases of these elements, in the same method. Most of those were relaxed by a learned potential and then loosely by DFT, which in a few left the potential's cell as it was.", "The states at the Fermi level are averaged over about 0.1 eV.", "A label such as Ba1 counts that element's sites, in the structure's order.", "The formation energy is relative to bcc Ba, α-Ga and diamond Si.", "Our list of phases has no other structure of this formula, so none was compared."], "structure": {"cell": {"a": 4.592, "b": 12.795, "c": 15.102}, "sites": [["Ba", "4c", 0, 0.1446, 0.25], ["Ba", "8f", 0, 0.4288, 0.1027], ["Ga", "8f", 0, 0.2668, 0.5994], ["Si", "4c", 0, 0.8361, 0.25], ["Si", "8f", 0, 0.164, 0.043]], "relaxed_in": "r²SCAN", "before_relaxation": {"source": "a calculated one from the Alexandria database", "space_group": "Cmcm", "cell": {"a": 4.635, "b": 12.822, "c": 15.186}, "sites": [["Ba", "4c", 0, 0.1433, 0.25], ["Ba", "8f", 0, 0.4275, 0.1038], ["Ga", "8f", 0, 0.2693, 0.6007], ["Si", "4c", 0, 0.8371, 0.25], ["Si", "8f", 0, 0.1653, 0.042]]}}, "values": {"formation_energy_eV_per_atom": -0.447, "energy_above_hull_meV_per_atom": 102, "cohesive_energy_eV_per_atom": 3.67, "band_gap_eV": 0.0, "states_at_fermi_level_per_eV_per_atom": 0.27, "unenhanced_sommerfeld_coefficient_mJ_per_K2_per_mol_of_atoms": 0.64, "density_g_per_cm3": 4.76, "volume_Å3_per_atom": 27.73, "magnetic_order": "none", "dimensions_of_bonding": 3, "is_polar": false, "nearest_neighbours_Å": {"Ga–Si": 2.52, "Ba–Si": 3.14}, "neighbours": {"Ba1": "5 Si (2 at 3.14, 2 at 3.36 and 1 at 3.95 Å), 4 Ga at 3.42 Å and 6 Ba (4 at 4.22 and 2 at 4.26 Å)", "Ba2": "7 Si at 3.39 to 3.89 Å, 4 Ga (2 at 3.40, 1 at 3.69 and 1 at 3.90 Å) and 4 Ba (1 at 3.60, 2 at 4.22 and 1 at 4.26 Å)", "Ga": "4 Si (1 at 2.52, 2 at 2.60 and 1 at 2.63 Å), 6 Ba at 3.40 to 3.90 Å and 2 Ga at 3.80 Å", "Si1": "2 Ga at 2.63 Å (120° apart) and 7 Ba (2 at 3.36, 4 at 3.41 and 1 at 3.95 Å)", "Si2": "3 Ga (1 at 2.52 and 2 at 2.60 Å), 6 Ba at 3.14 to 3.89 Å and 2 Si at 3.44 Å"}, "lowest_mixture_of_other_formulas": [{"formula": "Ba4Ga5Si3", "space_group": "Fmm2", "share_of_atoms": 0.6, "formation_energy_eV_per_atom": -0.572, "structure_is_from": "our own calculations"}, {"formula": "Ba3Si4", "space_group": "P4_2/mnm", "share_of_atoms": 0.35, "formation_energy_eV_per_atom": -0.513, "structure_is_from": "the Materials Project"}, {"formula": "BaSi", "space_group": "Cmcm", "share_of_atoms": 0.05, "formation_energy_eV_per_atom": -0.531, "structure_is_from": "the Materials Project"}], "energy_above_that_mixture_meV_per_atom": 102}, "notes_on_the_results": {"notes": ["No moments survive from a start with parallel spins.", "It has no gap, as the valence and conduction bands overlap, by at least 0.50 eV."]}, "run_times": {"relaxation_and_ground_state": ["The learned potential PET-MAD, first guess at the structure, which DFT may not use (16 atoms): 15 s on 4 vCPUs (AMD EPYC).", "r²SCAN single point, 2 runs (16 atoms): 12 s (80 k-points, light settings) and 19 s (24 k-points, spin-polarised) on 4 vCPUs (AMD EPYC).", "r²SCAN single point, 2 runs (16 atoms): 8 s (192 k-points) and 12 s (80 k-points, spin-polarised, light settings) on 16 vCPUs.", "r²SCAN relaxation (16 atoms, 96 k-points, 7 steps): 17 s on 16 vCPUs (Intel Xeon).", "r²SCAN single point with band energies, 3 runs (16 atoms, 108 k-points): from 17 s (bands at 36 k-points) to 26 s (bands at 112 k-points) on 16 vCPUs (Intel Xeon), summing to 68 s.", "Together these used 31 vCPU-minutes."]}}